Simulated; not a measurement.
{"formula": "TlGaF4", "space_group": "C2/c", "property": "refractive index and optical absorption", "method": {"name": "r²SCAN by independent particles, moved to HSE06's gap, without excitons, local fields, phonons or spin–orbit coupling", "program": "dft", "known_error": "In our tests on 54 crystals with direct gaps over 1.2 eV, it missed the refractive index measured below the gap by 3% on average, while Abbe numbers were about a quarter too high, and absorption near the edge was often only half the measured."}, "notes": ["If p, d or f levels of Tl form a band edge, spin–orbit coupling mixes them, which can brighten a weak or forbidden transition, though not one that parity forbids, and can shrink the spread between polarisations.", "The onsets rest on HSE06's gap, which is too narrow in such halides, and leave out excitons, which lower a real edge and so take back part of that error. In our tests on five, that gap lay from 1.5 eV under the measured edge of absorption to 0.3 above it.", "In our tests on five halides of Tl or Pb, HSE06's gap with the coupling was 0.4 to 1.0 eV narrower than the measured one.", "Coordinates of k are in the reciprocal axes of the conventional cell.", "The remaining notes are on the crystal's structure and ground state.", "Without spin–orbit coupling, the gap in r²SCAN of a halide of Tl or Pb is typically about 10% too narrow.", "With spin–orbit coupling a gap in r²SCAN is usually too narrow, so it needn't be nearer the real one than the gap without."], "caution": "Some of these results are doubtful; see the notes after them.", "values": {"refractive_index_at_long_wavelengths": 1.72, "electronic_permittivity": 2.95, "refractive_index_at_589_nm": 1.75, "refractive_index_at_589_nm_by_polarisation": {"perpendicular to the bc plane": 1.71, "along b": 1.76, "along c": 1.76}, "birefringence_at_long_wavelengths": 0.044, "birefringence_at_589_nm": 0.053, "abbe_number": 35, "onset_of_direct_absorption_at_1_per_μm_eV": 5.58, "onset_above_band_gap_eV": 0.26, "onset_of_direct_absorption_at_10_per_μm_eV": 5.64, "direct_absorption_at_589_nm_per_μm": 0, "efficiency_of_an_ideal_solar_cell_0.5_μm_thick_by_direct_absorption_percent": 0.0}, "structure": {"cell": {"a": 13.716, "b": 5.214, "c": 5.244, "beta": 112.25}, "sites": [["Tl", "4e", 0, 0.2353, 0.25], ["Ga", "4c", 0.25, 0.25, 0], ["F", "8f", 0.1094, 0.3322, 0.8428], ["F", "8f", 0.22, 0.0548, 0.2732]], "relaxed_in": "r²SCAN", "starting_structure": "a calculated one, made by putting other elements into a structure from the Materials Project or the Crystallography Open Database and relaxing it with the learned potential PET-OMat"}, "ground_state": {"method": "r²SCAN", "program": "dft", "energy_above_hull_meV_per_atom": 0, "magnetic_order": "none"}, "notes_on_the_results": {"notes": ["Every transition is moved up by 0.61 eV, which makes the least direct gap 5.33 eV, as in HSE06. That is also its band gap.", "The transition across r²SCAN's least direct gap, at the zone-boundary point k = (1, 0, 0), is forbidden or nearly so: its Kane energy 2|p|²/m is under 0.01 eV. The first transition at that point whose mean Kane energy is 1 eV or more lies 1.03 eV higher.", "Some polarisation reaches 1 per μm at 5.58 eV, and at 6.33 eV all of them do, a spread of 0.75 eV. The first polarisation lies along c and the last perpendicular to the bc plane, 89° apart.", "Up to 12 eV, the mean ε₂, smoothed by 0.1 eV, has peaks of 3.5 at 6.6 eV and 4.7 at 8.4 eV.", "Spin–orbit coupling, which is left out, narrows the least direct gap by 0.11 eV, and may move the onsets by as much."]}, "run_times": {"this_property": ["HSE06 single point with band energies (12 atoms, 32 k-points, bands at 4 k-points): 12 s on 16 vCPUs (AMD EPYC).", "r²SCAN single point with independent-particle optics (12 atoms, 120 k-points, 60-point k-mesh for the optics, 92 bands, k·p interpolation between the k-points): 47 s on 4 vCPUs (AMD EPYC).", "r²SCAN single point with independent-particle optics (12 atoms, 120 k-points, 1 k-point for the optics, 24 empty bands): 15 s on 4 vCPUs (AMD EPYC).", "Together these used 7.3 vCPU-minutes."]}}